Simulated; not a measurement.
{"series": "NiCl2* → NiCl* + Cl* on NiAl(110)", "what_changes": "the layer that covers the face", "about": "These values are gathered from the members' own records, and the series may have further members that aren't given here. A pair of members is compared in the methods that have both. The methods disagree on it if two put it in opposite orders, each by more than any stated margin, and it's otherwise too close to tell if one is within that margin. Signs are counted likewise. A percentage is null where the mean size is within the margin. Agreement between methods doesn't show that they're right.", "quantities": [{"quantity": "the top above the free molecule, in eV", "methods_and_checks": ["Plane-wave PAW DFT. rev-vdW-DF2 made the structures and vibrations, from starts that learned potentials proposed, and r²SCAN+rVV10, optB88-vdW and RPBE are single points on those structures. optB88-vdW is close kin to rev-vdW-DF2, so their agreement shows little. RPBE has no dispersion, so it binds large fragments too weakly, to the slab and to each other. A star marks what is adsorbed. Energies are electronic, with no zero-point energy unless they say so. PET-MAD ran with D3 dispersion. A covered cell keeps its whole layer, and no barrier to getting through that is counted. Against 15 barriers of small molecules on Ru, Rh, Ir and NiAl, derived from measurements (three are those of functionals that match molecular beams, one of them RPBE), the mean absolute error was 0.41 eV (46% of the mean size) in rev-vdW-DF2, 0.50 (55%) in r²SCAN+rVV10, 0.35 (39%) in optB88-vdW and 0.16 (18%) in RPBE. On average rev-vdW-DF2 put the 7 from the gas 0.56 eV (77%) too low, the 5 splittings on the surface 0.29 eV (31%) too low and the 3 recombinations 0.28 eV (22%) too high. In rev-vdW-DF2, 29 differences between them of over 0.2 eV (0.87 on average) were 58% off, and 86% had the right sign. So rev-vdW-DF2 missed our pass mark (0.2 eV and 25%, with differences under 50% off and 85% right in sign). RPBE met it. Trends between faces are barely tested. No measured case had a halogen, a precursor or a large ligand, or was on Mo or a silicide. That check is of clean faces. Among spectators only two values were checked, water's binding among O on Ru and CO's barrier to burning among O on Rh (with 0.44 of a layer, against the measured 0.5), and the mean absolute error was 0.18 eV (20% of the mean size) in rev-vdW-DF2, 0.33 (37%) in r²SCAN+rVV10, 0.18 (21%) in optB88-vdW and 0.27 (30%) in RPBE. These are too few for a pass."], "members": [{"member": "none", "rev-vdW-DF2": -2.87, "r²SCAN+rVV10": -2.56, "optB88-vdW": -2.86, "RPBE": -1.63}, {"member": "CH3CH(CH2)CH3*, 3 in the cell, or 3.2 a nm² (CH3CH(CH2)CH3 is isobutyl, C4H9)", "note": "Its own record lists doubts.", "rev-vdW-DF2": -2.71, "r²SCAN+rVV10": -2.49, "optB88-vdW": -2.71, "RPBE": -0.98}, {"member": "C2H5*, 5 in the cell, or 5.3 a nm²", "note": "Its own record lists doubts. ", "r²SCAN+rVV10": -2.34, "optB88-vdW": -2.26, "RPBE": -0.33}, {"member": "CH3*, 7 in the cell, or 7.5 a nm²", "note": "Its own record lists doubts. ", "r²SCAN+rVV10": -1.49, "optB88-vdW": -1.83, "RPBE": -0.19}, {"member": "Cl*, 7 in the cell, or 7.5 a nm²", "note": "Its own record lists doubts. ", "rev-vdW-DF2": -1.92, "r²SCAN+rVV10": -1.53, "optB88-vdW": -1.96, "RPBE": -0.37}, {"member": "Al*, 12 in the cell, or 12.8 a nm²", "note": "Its own record lists doubts.", "rev-vdW-DF2": -4.04, "r²SCAN+rVV10": -3.67, "optB88-vdW": -4.1, "RPBE": -3.13}, {"member": "H*, 12 in the cell, or 12.8 a nm²", "note": "Its own record lists doubts. ", "rev-vdW-DF2": -2.61, "r²SCAN+rVV10": -2.26, "optB88-vdW": -2.6, "RPBE": -1.41}, {"member": "Ni*, 21 in the cell, or 22.4 a nm²", "note": "The saddle's mode hardly changes the reacting Ni–Cl distance, so it's mainly another motion, such as a turn, a slide or an approach to the slab. Its own record lists doubts. ", "rev-vdW-DF2": -3.75, "r²SCAN+rVV10": -3.97, "optB88-vdW": -3.82, "RPBE": -2.91}]}]}